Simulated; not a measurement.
{"formula": "Nb12PtSn3", "space_group": "Pmmm", "property": "electric field gradients and quadrupole couplings", "method": {"name": "r²SCAN", "program": "dft", "known_error": "These runs use's own PAW data, which differ from the ground state's."}, "notes": ["The gradients are for atoms at rest. Vzz is the tensor's principal value of largest size. A coupling is the size of eQVzz/h, for the isotope's tabulated quadrupole moment Q (Stone, IAEA, INDC(NDS)-0833, 2021). A site's number counts its element's sites in the structure's order.", "Spin–orbit coupling is left out, which can move the gradients at and beside Pt and Sn. In our tests it moved some heavy elements' by next to nothing, and Bi's in Bi₂Se₃ by over half.", "We haven't compared a gradient at Pt with measurement, so the known error doesn't cover it."], "caution": "Some of these results are doubtful; see the notes after them.", "structure": {"cell": {"a": 5.24, "b": 5.272, "c": 10.587}, "sites": [["Nb", "2m", 0, 0.2564, 0], ["Nb", "2n", 0, 0.2428, 0.5], ["Nb", "2s", 0.5, 0, 0.1168], ["Nb", "2s", 0.5, 0, 0.3703], ["Nb", "4x", 0.2519, 0.5, 0.2446], ["Pt", "1f", 0.5, 0.5, 0], ["Sn", "1h", 0.5, 0.5, 0.5], ["Sn", "2q", 0, 0, 0.2504]], "relaxed_in": "r²SCAN", "starting_structure": "a calculated one, made by putting other elements into a structure from the Materials Project or the Crystallography Open Database and relaxing it with the learned potential PET-OMat"}, "values": {"sites": {"Nb1": {"Vzz_1e21_V_per_m2": -4.8, "asymmetry": 0.02, "isotope": "93Nb", "quadrupole_coupling_size_MHz": 37.1, "highest_NQR_line_MHz": 6.19}, "Nb2": {"Vzz_1e21_V_per_m2": 7.68, "asymmetry": 0.13, "isotope": "93Nb", "quadrupole_coupling_size_MHz": 59.4, "highest_NQR_line_MHz": 9.89}, "Nb3": {"Vzz_1e21_V_per_m2": 9.56, "asymmetry": 0.49, "isotope": "93Nb", "quadrupole_coupling_size_MHz": 73.9, "highest_NQR_line_MHz": 12.1}, "Nb4": {"Vzz_1e21_V_per_m2": 1.17, "asymmetry": 0.58, "isotope": "93Nb", "quadrupole_coupling_size_MHz": 9.02, "highest_NQR_line_MHz": 1.46}, "Nb5": {"Vzz_1e21_V_per_m2": 6.88, "asymmetry": 0.24, "isotope": "93Nb", "quadrupole_coupling_size_MHz": 53.2, "highest_NQR_line_MHz": 8.83}, "Pt": {"Vzz_1e21_V_per_m2": -3.67, "asymmetry": 0.69, "Vzz_axis": "along b"}, "Sn1": {"Vzz_1e21_V_per_m2": 2.4, "asymmetry": 0.5}, "Sn2": {"Vzz_1e21_V_per_m2": 0.84, "asymmetry": 0.64}}}, "ground_state": {"method": "r²SCAN", "program": "dft", "energy_above_hull_meV_per_atom": 10, "magnetic_order": "none"}, "notes_on_the_results": {"notes": ["At Pt, a coarser mesh of k-points changes the gradient by 5%.", "By Löwdin's projections in the DFT code, Pt's d orbitals hold 8.70 electrons, and dxy + dx²−y² − (dxz + dyz)/2 − dz² is −0.01, with z along the axis of Vzz. These counts move charge from anions to cations, so they compare only between sites with like neighbours, and to about 0.03 electron. A positive imbalance makes Vzz more positive, but uneven p orbitals, which aren't counted, often outweigh it.", "The gradient at Pt is what is left of large parts that cancel.", "At Nb1, Nb2, Nb3, Nb4, Nb5, Sn1 and Sn2, a coarser mesh of k-points may change the gradient by up to a quarter, or by 0.04 × 10²¹ V/m² where it is small."]}, "run_times": {"this_property": ["r²SCAN single point with electric field gradients (16 atoms, 648 k-points): 78 s on 4 vCPUs (Intel Xeon).", "r²SCAN single point with electric field gradients on a coarser k-mesh as a check (16 atoms, 294 k-points): 76 s on 4 vCPUs (Intel Xeon).", "r²SCAN single point (16 atoms, 294 k-points): 16 s on 16 vCPUs (AMD EPYC).", "Together these used 15 vCPU-minutes."]}}